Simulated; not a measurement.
{"formula": "LaNb7O19", "space_group": "P321", "property": "Seebeck coefficient against doping and temperature", "of": {"carriers": "electrons"}, "method": {"name": "Boltzmann equation at a constant relaxation time, on HSE06's bands with spin–orbit coupling, as our own script fitted them to its levels and r²SCAN's", "program": "The DFT code and BoltzTraP2 26.3.1", "known_error": "In our only tests with gaps over 1 eV in r²SCAN, on three oxides and TiCoSb, whose gaps reach 2.2 eV, it fell short of all 14 measured coefficients, typically by a third. Our checks add no k-points between the lines that a note describes, so a value can occasionally be off by several times what they show, above all where many bands cross near an edge, as in a supercell."}, "notes": ["Each mass is that of one parabolic band with as many electrons and the same conductivity or Seebeck coefficient.", "While one sign of carrier conducts, the coefficient depends on how the relaxation time changes with energy, and not on its length. The second set of values has scattering in proportion to the density of states, which in doped crystals missed measurements by more, nearly always falling short, and sometimes had the wrong sign.", "The highest power factor is sought among the dopings of 10¹⁷ to 10²¹ per cm³ that give the coefficient the carriers' own sign, and leave the Fermi level within 0.5 eV of the gap.", "Doping only moves the Fermi level in the static crystal's bands, which is crude at 10²¹ per cm³. Phonon drag and polarons are left out, and whether the crystal can be so doped or so heated isn't calculated.", "The remaining notes are on the crystal's structure and ground state.", "The gap in r²SCAN is typically 20 to 30% too narrow, by our tests."], "caution": "Some of these results are doubtful; see the notes after them.", "values": {"net_doping_per_cm3": [1e+18, 1e+19, 1e+20, 1e+21], "seebeck_coefficient_microvolt_per_K": {"300 K": [-643, -445, -246, -46], "600 K": [-683, -485, -285, -79], "900 K": [-709, -511, -312, -111]}, "seebeck_coefficient_with_scattering_by_density_of_states_microvolt_per_K": {"300 K": [-648, -449, -253, -87], "600 K": [-703, -505, -306, -96], "900 K": [-718, -520, -320, -107]}, "seebeck_coefficient_by_axis_microvolt_per_K": {"a": {"300 K": [-643, -444, -245, -46], "600 K": [-682, -484, -284, -77], "900 K": [-706, -508, -308, -105]}, "c": {"300 K": [-670, -472, -269, null], "600 K": [null, null, null, null], "900 K": [null, null, null, null]}}, "conductivity_over_relaxation_time_1e18_per_ohm_m_s": {"300 K": [0.0097, 0.097, 0.94, 6.4], "600 K": [0.0072, 0.071, 0.7, 5.3], "900 K": [0.0057, 0.057, 0.56, 4.5]}, "conductivity_over_relaxation_time_by_axis_1e18_per_ohm_m_s": {"a": {"300 K": [0.014, 0.14, 1.4, 9.3], "600 K": [0.01, 0.1, 1.0, 7.7], "900 K": [0.0083, 0.083, 0.81, 6.4]}, "c": {"300 K": [0.00065, 0.0065, 0.066, 0.48], "600 K": [null, null, null, null], "900 K": [null, null, null, null]}}, "fermi_level_above_the_conduction_band_bottom_eV": {"300 K": [-0.15, -0.09, -0.02, 0.08], "600 K": [-0.33, -0.21, -0.09, 0.07], "900 K": [-0.53, -0.35, -0.17, 0.05]}, "conductivity_mass_in_electron_masses": {"300 K": [2.9, 2.9, 3.0, 4.4], "600 K": [3.9, 3.9, 4.0, 5.3], "900 K": [4.9, 4.9, 5.0, 6.3]}, "seebeck_mass_in_electron_masses": {"300 K": [3.2, 3.2, 3.0, 1.5], "600 K": [2.2, 2.2, 2.1, 1.4], "900 K": [1.8, 1.8, 1.7, 1.4]}, "highest_power_factor_over_relaxation_time_1e10_W_per_m_K2_s": {"300 K": 6.2, "600 K": 7.0, "900 K": 7.6}, "doping_at_that_power_factor_per_cm3": {"300 K": 2e+20, "600 K": 3e+20, "900 K": 4e+20}, "seebeck_coefficient_at_that_power_factor_microvolt_per_K": {"300 K": -186, "600 K": -194, "900 K": -194}, "gap_of_these_bands_eV": 3.55}, "structure": {"cell": {"a": 6.255, "c": 20.11}, "sites": [["La", "2d", "1/3", "2/3", 0.1537], ["Nb", "2d", "1/3", "2/3", 0.8414], ["Nb", "3e", 0.6448, 0, 0], ["Nb", "3f", 0.359, 0, 0.5], ["Nb", "6g", 0.0004, 0.359, 0.3124], ["O", "2d", "1/3", "2/3", 0.0226], ["O", "2d", "1/3", "2/3", 0.2854], ["O", "2d", "1/3", "2/3", 0.511], ["O", "2d", "1/3", "2/3", 0.6821], ["O", "3e", 0.2429, 0, 0], ["O", "3f", 0.757, 0, 0.5], ["O", "6g", -0.0002, 0.7546, 0.6927], ["O", "6g", 0.0347, 0.4133, 0.4032], ["O", "6g", 0.0537, 0.4287, 0.7907], ["O", "6g", 0.0575, 0.6206, 0.9058]], "relaxed_in": "r²SCAN", "starting_structure": "a measured one from the Crystallography Open Database"}, "ground_state": {"method": "r²SCAN", "program": "dft", "energy_above_hull_meV_per_atom": 0, "magnetic_order": "none"}, "notes_on_the_results": {"notes": ["The bands are r²SCAN's, corrected by a fit to HSE06's own levels at 28 k-points. Near the edges the fit misses a point that is left out of it by about 2 meV, on average.", "The bands have a gap of 3.55 eV, against a gap of 2.60 eV in r²SCAN with spin–orbit coupling. HSE06 places f bands only roughly, so these results would be unreliable if the narrow f bands of La lay near a band edge, which this calculation doesn't tell.", "The sums count the calculated bands' states within 1.2 eV of the band edges, with BoltzTraP2's limit on the Fermi function's argument (fd._FD_XMAX) set to 60. For the second set, our script finds the mean squared velocity at each energy in bins of 0.005 meV, on up to eight randomly shifted k-meshes.", "BoltzTraP2 interpolated the bands from 132 k-points that symmetry leaves distinct, and misses further points near the edges by about 4 meV. The crystal's lattice planes lie up to 20.1 Å apart, so each k-point near a band edge was put on a line of 16 across the zone, at right angles to those planes. As a check, the sums were repeated with lines of half as many, and with a Fourier series that is smoother from one line to the next, each time with other random shifts. That changes the given tables of Seebeck coefficients and conductivities by 5% or less, with a coefficient's size taken as at least 86 μV/K and at most 500. Any that it changes by over 5%, or doesn't give, is null, as is an axis's coefficient wherever its conductivity is. So is any mass or power factor that rests on one, or itself changes by over 10%, or whose best doping isn't settled.", "The values without an axis are for grains of all orientations side by side. It can conduct under 5% as well along c as it does at best, so the coefficient there is of little use."]}, "run_times": {"this_property": ["r²SCAN+SOC single point with band energies, 4 runs (54 atoms, 36 k-points): from 34 s (bands at 3 k-points) to 3.6 min (bands at 27 k-points) on 16 vCPUs, summing to 8.2 min.", "Gaussian-process model of a hybrid's correction to the bands, 3 runs: 1 to 2 s each on 4 vCPUs (AMD EPYC), summing to 5 s.", "HSE06+SOC single point with band energies, 5 runs (54 atoms, 9 k-points, light settings): from 45 min (bands at 3 k-points) to 90 min (bands at 6 k-points) on 8 vCPUs (Intel Xeon), summing to 5.6 h.", "r²SCAN+SOC single point with band energies, 4 runs (54 atoms, 36 k-points): from 6.9 min (bands at 27 k-points) to 15 min (bands at 28 k-points) on 16 vCPUs (Intel Xeon), summing to 37 min.", "BoltzTraP2, band interpolation and Boltzmann transport, 3 runs (54 atoms, 72 bands): from 59 s (68 irreducible k-points) to 2.4 min (132 irreducible k-points) on 4 vCPUs (AMD EPYC), summing to 4.8 min.", "Together these used 57 vCPU-hours."]}}